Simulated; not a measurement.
{"title": "CF₂ inserting into the Si–Si dimer bond of (*Si)₂(*SiF)SiF, on Si(100)-(2×1), with one F on each dimer atom", "sort": "insertion into a dimer bond", "process": "chemical etching, by neutral molecules or atoms in a vacuum, with no ions, light or solvent", "equation": "(*Si)₂(*SiF)SiF + CF₂(g) → (*Si)₂SiF–CF₂–*SiF", "notation": "A star marks an atom that is bound to the rest of the solid, a dot a dangling bond, and (g) one molecule or atom in the gas.", "surface": "Si(100)-(2×1), with one F on each dimer atom.", "molecules": ["CF₂, difluorocarbene"], "series": [{"series": "An insertion into one of a surface atom's bonds (the etchant: CF₂; the surface: Si(100)-(2×1), with one F on each dimer atom; the site: 1; the atom's end groups: F; the atom's bonds to the solid: 3; the kind of bond: one to the solid)", "what_changes": "the bond", "here": "to *SiF (a dimer bond)"}, {"series": "An insertion into one of a surface atom's bonds (the etchant: CF₂; the atom's end groups: F; the atom's bonds to the solid: 3; the kind of bond: one to the solid)", "what_changes": "the surface and its site, and where an atom has unlike bonds the one that breaks", "here": "Si(100)-(2×1), with one F on each dimer atom; site 1; (*Si)₂(*SiF)SiF; bond to *SiF (a dimer bond)"}], "method": {"slab": "The slab was cut from the bulk crystal, with 7 atomic layers and an H-capped back. The lowest 2 layers and their H are held. For this record DFT relaxed all but the 32 held atoms of the slab's 80 (Si₅₆H₁₆F₈), in a periodic cell of 10.87 by 10.87 Å at 90° (1.18 nm²) that is 25 Å high. The cell's sides and the held atoms' places were set beforehand, with our DFT code, another plane-wave PAW code.", "dft": "Plane-wave PAW DFT in VASP 6.6.1, with a cutoff of 500 eV, a 2×2 mesh of k-points shifted from Γ by 0.5 and 0.5 of a step, Gaussian smearing of 0.01 eV and a dipole correction. Each gas is one molecule in a box, at the same cutoff. The PAW datasets are VASP's C_GW_new, F_GW_new, H_GW and Si, whose projectors are applied in real space on slabs. Structures were converged on r²SCAN+rVV10's own forces, to 0.03 eV/Å unless a doubt says otherwise, by our optimiser, in which a learned potential only chooses the next point. Each energy is then a single point from a fresh start, with its total moment held at a whole number. Where a closed shell on a slab had orbitals that polarise easily, or a narrow gap, a start with opposed moments was tried too, and a triplet if that won, if the gap was narrow or, in r²SCAN+rVV10, if one atom had filled and empty levels close together. A molecule with a small gap was tried at other total moments. Other methods began from r²SCAN+rVV10's moments, and on a slab kept an open shell's total. The lowest state is given, and that search can miss a lower one. The values in HSE06-D3(BJ), rev-vdW-DF2 and RPBE are such single points on r²SCAN+rVV10's structures, and not those methods' own minima or saddles. RPBE has no dispersion term, so can put a state that dispersion binds, as it does a large adsorbed molecule, far too high. The values on a finer k-mesh are single points on the same structures. Short launches in RPBE start each run, seed its spins, and print the charges of r²SCAN+rVV10's orbitals, which they then hold still. Their energies and forces, of which VASP can warn, aren't used. HSE06's exact exchange is on VASP's coarser grid (PRECFOCK = Fast), which by an estimate puts about 1% of such cases off by 0.02 to 0.05 eV, or over 10% of a small value.", "search": "Paths were searched with the potential PET-MAD (PET-MAD-S 1.6, learned from r²SCAN without spin), with D3(BJ) added. From 1 choice of reacting atoms it relaxed 96 poses with the bonds half made, tried to climb from 2 of them to saddles, and drove the bonds from 10 other starts, and found 10 paths, repeats included. 4 of the lowest paths were then tried in DFT. The record gives one that runs downhill from the gas if there is one, and otherwise the lowest, preferring those without side reactions. Each saddle has a negative curvature in DFT, and was followed down on both sides. A lower path, or another reaction altogether, may exist. Any barrier between the gas and the path's start wasn't searched for in DFT. Beside those counts, a second search from 23 new starts, with another learned potential, offered DFT two further paths. The path that is given came from it. The lowest product was also sought by a second search, from new starts.", "clusters": "A value “on a cluster” is the slab's in HSE06-D3(BJ), plus the named method's less HSE06-D3(BJ)'s on CH12F4Si9, which is cut from each structure around the reacting atoms, with H on its 12 cut bonds. A gas is its own cluster. Those runs are PySCF's, all-electron and scalar-relativistic (X2C), with density fitting and no counterpoise correction. The functionals are in x2c-TZVPPall with added diffuse functions, and the VV10 and rVV10 terms are evaluated on densities that were converged without them. Whatever the cluster leaves out, such as most of a molecule's binding by dispersion, stays the hybrid's. As a test of the cut, the change from r²SCAN+rVV10 to HSE06-D3(BJ) in the barrier differs by 0.01 eV between cluster and slab, or 5% of that value. In six steps of deposition, ωB97M-V's values on a cluster lay a mean 0.07 eV (6%) from its values on the whole slab in our DFT code, mostly binding more, and 0.19 eV (25%) for one adsorption.", "zero_point_terms": "They are harmonic, from the vibrations of 11 atoms at and around the reacting bonds, with all the others held. DFT's are from central differences of 0.03 Å, which soften the turning of an X–H, so that a free H₂'s or HF's reads up to about 200i cm⁻¹. "}, "known_errors": ["Where 17 saddles from the same search were set against experiments, mostly for small molecules on silicon and metals, r²SCAN+rVV10's energy from the gas was off by 0.38 eV on average (70% of their mean size), and too low in 16. Against seven measured activation energies of eliminations from silanes, halodisilanes and germanes in the gas, r²SCAN+rVV10 with zero-point terms was off by 0.18 eV on average (8%), and missed our mark on the changes between like reactions (0.28 eV off, or about 100% of their mean size). On those molecules ωB97M-V (7%) and CCSD(T) (5%) met our marks. These checks, and any counts of repeated searches, are from calculations in our DFT code, another code. The quickest 26 of 28 steps that were searched afresh in both codes had the same sort of outcome, though in one a search found only a part of the path. Their r²SCAN+rVV10 barriers and other energies differed by a mean 0.018 eV (under 2%), and by at most 0.05 eV but for two reaction energies (0.13 and 0.28 eV), whose searches probably found different products. The other 2 weren't compared.", "In a random 44 steps with a whole barrier, a harder search from another seed moved that by a mean 0.04 eV (3%), and lowered no highest saddle by over 0.05 eV, but in two it found only a barrier 0.3 or 0.5 eV (5 or 48%) higher. Of eight with a partial or stray path, it lowered one by 1.05 eV (75% of those barriers' mean). Of 11 with no barrier, it gave a saddle in one. ", "Energies are electronic ones, extrapolated to no smearing, with no zero-point, thermal or entropy terms and no spin–orbit coupling. They hold for this slab and coverage, and the slab's size wasn't varied for this case."], "doubts": ["Some of these results are doubtful; see the notes after them."], "reacting_bonds": {"mechanism_searched": "The bond parts, and CF₂ bridges its two atoms.", "site_and_mechanism": "directly", "bonds_to_form": ["Si49–C81", "Si52–C81"], "bonds_to_break": ["Si49–Si52"]}, "outcome": "One saddle was found on the path.", "values": [{"quantity": "barrier", "definition": "The energy of the saddle less that of the path's start.", "eV": {"r²SCAN+rVV10": 0.21, "HSE06-D3(BJ)": 0.27, "rev-vdW-DF2": 0.19, "RPBE": 0.3, "ωB97M-V on a cluster": 0.34, "r²SCAN+rVV10 on a finer k-mesh": 0.21}, "agreement": "The slab's 3 methods with dispersion span 0.08 eV, or 38% of r²SCAN+rVV10's value.", "zero_point_term_to_add_eV": {"r²SCAN+rVV10": 0.0}}, {"quantity": "saddle's energy from the gas", "definition": "The energy of the saddle less that of the reactants apart. It's negative where the saddle lies below the gas's level.", "eV": {"r²SCAN+rVV10": -0.16, "HSE06-D3(BJ)": 0.0, "rev-vdW-DF2": -0.08, "RPBE": 0.44, "ωB97M-V on a cluster": 0.05, "r²SCAN+rVV10 on a finer k-mesh": -0.16}, "agreement": "The slab's 3 methods with dispersion span 0.16 eV, or 100% of r²SCAN+rVV10's value. RPBE, without dispersion, has the opposite sign to r²SCAN+rVV10. ωB97M-V on a cluster has the opposite sign to r²SCAN+rVV10.", "zero_point_term_to_add_eV": {"r²SCAN+rVV10": 0.05}}, {"quantity": "reverse barrier", "definition": "The energy of the saddle less that of the path's end.", "eV": {"r²SCAN+rVV10": 2.53, "HSE06-D3(BJ)": 2.5, "rev-vdW-DF2": 2.41, "RPBE": 2.22, "ωB97M-V on a cluster": 2.51, "r²SCAN+rVV10 on a finer k-mesh": 2.53}, "agreement": "The slab's 3 methods with dispersion span 0.12 eV, or 5% of r²SCAN+rVV10's value.", "zero_point_term_to_add_eV": {"r²SCAN+rVV10": -0.05}}, {"quantity": "largest rise", "definition": "Each method's own largest rise from one state to a later one, between the reactants and the products, among the states that it calculated. In r²SCAN+rVV10 it's from the path's start to the saddle.", "eV": {"r²SCAN+rVV10": 0.21, "HSE06-D3(BJ)": 0.27, "rev-vdW-DF2": 0.19, "RPBE": 0.44, "ωB97M-V on a cluster": 0.34, "r²SCAN+rVV10 on a finer k-mesh": 0.21}, "agreement": "The slab's 3 methods with dispersion span 0.08 eV, or 38% of r²SCAN+rVV10's value.", "zero_point_term_to_add_eV": {"r²SCAN+rVV10": 0.0}}, {"quantity": "adsorption energy", "definition": "The energy of the path's start less that of the reactants apart. It's negative where the gas binds, before it reacts. Only places near the reacting sites were searched.", "eV": {"r²SCAN+rVV10": -0.37, "HSE06-D3(BJ)": -0.27, "rev-vdW-DF2": -0.28, "RPBE": 0.13, "ωB97M-V on a cluster": -0.3, "r²SCAN+rVV10 on a finer k-mesh": -0.37}, "agreement": "The slab's 3 methods with dispersion agree on the sign, and span 0.10 eV, or 27% of r²SCAN+rVV10's value. RPBE, without dispersion, has the opposite sign to r²SCAN+rVV10.", "zero_point_term_to_add_eV": {"r²SCAN+rVV10": 0.05}}, {"quantity": "reaction energy", "definition": "The energy of the path's end less that of the reactants apart. It's negative where the step releases energy. The product is the minimum in which this path ends, and may not be the lowest.", "eV": {"r²SCAN+rVV10": -2.69, "HSE06-D3(BJ)": -2.51, "rev-vdW-DF2": -2.5, "RPBE": -1.79, "ωB97M-V on a cluster": -2.46, "r²SCAN+rVV10 on a finer k-mesh": -2.68}, "agreement": "The slab's 3 methods with dispersion agree on the sign, and span 0.19 eV, or 7% of r²SCAN+rVV10's value. RPBE, without dispersion, has the same sign as r²SCAN+rVV10.", "zero_point_term_to_add_eV": {"r²SCAN+rVV10": 0.1}}], "rate_constants": {"about": "log₁₀ of rates in s⁻¹ over one saddle at one site, by harmonic transition-state theory. Each takes its method's energies, and r²SCAN+rVV10's quantum vibrations of the atoms that the zero-point terms cover, with those under 50 cm⁻¹ raised to that. The spread is that of the methods with dispersion. It isn't the whole error, since tunnelling, other paths, anharmonic motion and the other atoms' entropy are left out. None is given where a barrier is too low for the theory, or from a molecule that the method binds by under 3kT. They haven't been checked against measurements, and aren't rates of growth or etching.", "tables": [{"of": "From the gas over the saddle. It's for a free site and an ideal gas at 1 Torr, and holds while adsorbed molecules mostly desorb again. None is given where they would mostly fill the site.", "rates": [{"celsius": 25, "log10_per_second": {"r²SCAN+rVV10": 3.2, "HSE06-D3(BJ)": 0.6, "rev-vdW-DF2": 1.9, "RPBE": -6.9, "ωB97M-V on a cluster": -0.3}, "spread_in_decades": 3.5}, {"celsius": 250, "log10_per_second": {"r²SCAN+rVV10": 2.6, "HSE06-D3(BJ)": 1.1, "rev-vdW-DF2": 1.8, "RPBE": -3.2, "ωB97M-V on a cluster": 0.6}, "spread_in_decades": 2.0}, {"celsius": 600, "log10_per_second": {"r²SCAN+rVV10": 2.4, "HSE06-D3(BJ)": 1.5, "rev-vdW-DF2": 2.0, "RPBE": -1.0, "ωB97M-V on a cluster": 1.2}, "spread_in_decades": 1.2}]}, {"of": "From the path's start over the saddle. The molecule can desorb instead, so this doesn't rank gases by how readily they react.", "rates": [{"celsius": 25, "log10_per_second": {"r²SCAN+rVV10": 8.7, "HSE06-D3(BJ)": 7.8, "rev-vdW-DF2": 9.0, "RPBE": null, "ωB97M-V on a cluster": 6.5}, "spread_in_decades": 2.5}, {"celsius": 250, "log10_per_second": {"r²SCAN+rVV10": 10.3, "HSE06-D3(BJ)": 9.8, "rev-vdW-DF2": 10.4, "RPBE": null, "ωB97M-V on a cluster": 9.0}, "spread_in_decades": 1.4}, {"celsius": 600, "log10_per_second": {"r²SCAN+rVV10": 11.1, "HSE06-D3(BJ)": null, "rev-vdW-DF2": 11.2, "RPBE": null, "ωB97M-V on a cluster": 10.3}}]}, {"of": "Backwards from the path's end over the saddle.", "rates": [{"celsius": 25, "log10_per_second": {"r²SCAN+rVV10": -28.5, "HSE06-D3(BJ)": -28.1, "rev-vdW-DF2": -26.5, "RPBE": -23.3, "ωB97M-V on a cluster": -28.2}, "spread_in_decades": 2.0}, {"celsius": 250, "log10_per_second": {"r²SCAN+rVV10": -10.2, "HSE06-D3(BJ)": -9.9, "rev-vdW-DF2": -9.1, "RPBE": -7.2, "ωB97M-V on a cluster": -10.0}, "spread_in_decades": 1.1}, {"celsius": 600, "log10_per_second": {"r²SCAN+rVV10": -0.4, "HSE06-D3(BJ)": -0.3, "rev-vdW-DF2": 0.2, "RPBE": 1.3, "ωB97M-V on a cluster": -0.3}, "spread_in_decades": 0.6}]}]}, "notes": ["A separate search over sites and conformers found no product of this equation alone that lies more than 0.05 eV below this path's."], "states": {"about": "All of these are r²SCAN+rVV10's, unless a key names another method. An atom's number is its place in the cell, and a bonded neighbour is any atom within about 1.3 times the sum of the covalent radii, which at a saddle can be a mere contact. Energies count from the surface before the step, with any arriving gas far away. An imaginary wavenumber is from DFT's curvature along a direction that the optimiser's model gave, so its size is roughly a lower limit. A slab's gap and edges are those of the whole thin slab at its k-points, surface states and underside included, so they aren't the material's own. Those points omit Γ, so they can overstate even the slab's gap, and serve only to compare states. Where a molecule has no bound empty level, its LUMO is a state of its box. The dipole is the whole cell's, and is positive where its positive end is on top. Bader's charges are left out where their basins were doubtful, and on a slab with covalent bonds between like atoms, where their signs can mislead. Hirshfeld's are on another scale, and are usually several times smaller. ", "in_order": [{"state": "the surface before the step", "is": "a minimum", "lengths_Å": {"Si49–Si52": 2.42}, "bonded_neighbours_Å": {"Si49": "F73 1.60, Si41 2.35, Si48 2.35, Si52 2.42", "Si52": "F76 1.60, Si44 2.35, Si43 2.35, Si49 2.42"}, "hirshfeld_charges_e": {"Si49": 0.19, "Si52": 0.19}, "gap_eV": {"r²SCAN+rVV10": 1.43, "HSE06-D3(BJ)": 1.88}, "band_edges_from_the_vacuum_eV": {"r²SCAN+rVV10": {"highest_filled": -6.77, "lowest_empty": -5.34}, "HSE06-D3(BJ)": {"highest_filled": -7.12, "lowest_empty": -5.24}}, "dipole_e_Å": -1.02}, {"state": "the arriving gas", "is": "a molecule of CF₂", "bonded_neighbours_Å": {"C81": "F83 1.31, F82 1.31"}, "hirshfeld_charges_e": {"C81": 0.11}, "homo_lumo_gap_eV": {"r²SCAN+rVV10": 4.25, "HSE06-D3(BJ)": 5.7}}, {"state": "the path's start", "is": "a minimum", "energy_eV": -0.37, "lengths_Å": {"Si49–C81": 3.49, "Si52–C81": 3.49, "Si49–Si52": 2.43}, "bonded_neighbours_Å": {"Si49": "F73 1.61, Si41 2.35, Si48 2.36, Si52 2.43", "Si52": "F76 1.61, Si44 2.35, Si43 2.36, Si49 2.43", "C81": "F83 1.30, F82 1.30"}, "hirshfeld_charges_e": {"Si49": 0.18, "Si52": 0.18, "C81": 0.16}, "gap_eV": {"r²SCAN+rVV10": 1.45, "HSE06-D3(BJ)": 1.9}, "dipole_e_Å": -0.78}, {"state": "the saddle", "is": "a saddle", "energy_eV": -0.16, "lengths_Å": {"Si49–C81": 2.53, "Si52–C81": 3.03, "Si49–Si52": 2.46}, "angles_deg": {"Si52–Si49–C81": 75, "Si49–Si52–C81": 54}, "bonded_neighbours_Å": {"Si49": "F73 1.62, Si48 2.36, Si41 2.39, Si52 2.46", "Si52": "F76 1.62, Si44 2.35, Si43 2.37, Si49 2.46", "C81": "F82 1.29, F83 1.29"}, "hirshfeld_charges_e": {"Si49": 0.16, "Si52": 0.17, "C81": 0.2}, "gap_eV": {"r²SCAN+rVV10": 1.43, "HSE06-D3(BJ)": 1.89}, "dipole_e_Å": -0.67}, {"state": "the path's end", "is": "a minimum", "energy_eV": -2.69, "lengths_Å": {"Si49–C81": 1.94, "Si52–C81": 1.94, "Si49–Si52": 3.38}, "bonded_neighbours_Å": {"Si49": "F73 1.60, C81 1.94, Si41 2.34, Si48 2.34", "Si52": "F76 1.60, C81 1.94, Si44 2.34, Si43 2.34", "C81": "F83 1.39, F82 1.39, Si49 1.94, Si52 1.94"}, "hirshfeld_charges_e": {"Si49": 0.25, "Si52": 0.25, "C81": 0.01}, "gap_eV": {"r²SCAN+rVV10": 1.51, "HSE06-D3(BJ)": 1.96}, "dipole_e_Å": -1.11}]}, "structures": {"about": "Positions in Å of the reacting groups and the atoms that hold them, with the vacuum along +z. The minima and saddles are r²SCAN+rVV10's. The slab is periodic in its plane, so two bonded atoms may be printed a cell apart.", "the path's start": "Si41 4.14 6.74 13.72; Si43 4.02 1.42 13.74; Si44 6.74 4.14 13.72; Si48 1.42 4.02 13.74; Si49 3.23 4.94 14.94; Si52 4.94 3.23 14.94; F73 2.82 5.42 16.42; F76 5.42 2.83 16.42; C81 2.71 2.69 17.56; F82 3.42 3.43 18.35; F83 1.99 1.94 18.34", "the saddle": "Si41 4.12 6.69 13.69; Si43 4.01 1.44 13.75; Si44 6.74 4.15 13.72; Si48 1.41 4.01 13.76; Si49 3.15 4.97 15.03; Si52 4.93 3.27 14.94; F73 2.69 5.97 16.22; F76 5.37 2.84 16.43; C81 2.90 3.62 17.16; F82 3.42 4.24 18.17; F83 2.70 2.40 17.52", "the path's end": "Si41 4.14 6.77 13.71; Si43 4.02 1.39 13.71; Si44 6.77 4.14 13.71; Si48 1.39 4.02 13.71; Si49 2.88 5.28 15.00; Si52 5.27 2.89 15.00; F73 2.07 6.09 16.11; F76 6.08 2.07 16.12; C81 4.08 4.09 15.94; F82 4.87 4.88 16.77; F83 3.30 3.30 16.79"}, "notes_on_the_results": {"doubts": ["One of the potential's lowest adsorbed complexes reacted as DFT relaxed it, by this step or another, so there may be a way with no barrier."]}, "run_times": ["search for the step's paths with the learned potential PET-MAD and D3(BJ) (83 atoms): 920 s on 16 vCPUs (Intel Xeon).", "starts for a second search with the learned potential PET-MAD and D3(BJ) (83 atoms): 116 s on 8 vCPUs (Intel Xeon).", "searches for saddles and their ends with a learned potential, and not DFT (83 atoms): 40 s on one shared H100.", "single points on a second search's paths with the learned potential PET-MAD and D3(BJ) (83 atoms): 56 s on 4 vCPUs (AMD EPYC).", "search for the lowest product with the learned potential PET-MAD and D3(BJ) (83 atoms): 149 s on 16 vCPUs (Intel Xeon).", "first guesses at the step's saddles with the learned potential PET-MAD and D3(BJ) (83 atoms): 158 s on 16 vCPUs (AMD EPYC).", "relaxations with a learned potential, and not DFT (83 atoms): 21 s on one shared H100.", "checks of the proposed structures with the learned potential PET-MAD and D3(BJ) (83 atoms): 26 s on 8 vCPUs (AMD EPYC).", "single points of a molecule or a capped cluster in HSE06-D3(BJ), ωB97M-V, r²SCAN+rVV10, in a triple-zeta basis, in PySCF, 4 runs (23 to 26 atoms): 304 to 1,011 s each on 16 vCPUs (AMD EPYC).", "single points of a molecule or a capped cluster in HSE06-D3(BJ), ωB97M-V, r²SCAN+rVV10, in a triple-zeta basis, in PySCF (3 atoms): 28 s on 8 vCPUs (AMD EPYC)."]}